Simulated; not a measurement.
{"formula": "NaCSO3Cl3·H2O", "space_group": "P2_1/c", "property": "band gap under pressure", "method": {"name": "r²SCAN+rVV10, from cells of slightly less and more volume with the shape and atoms relaxed, at 0 K", "program": "dft", "known_error": "In our tests of r²SCAN on nine mostly stiff crystals without moments, the gap's dE/d ln V was on average 1.0 eV from the measured one and its dE/dP 7 meV per GPa, though a soft crystal's error per GPa can be many times that."}, "notes": ["Its molecules, chains or layers are only weakly bound to one another, so the modulus, and any slope per GPa, is rough.", "The remaining notes are on the crystal's structure and ground state.", "The gap in r²SCAN+rVV10 is typically 20 to 30% too narrow, by our tests."], "caution": "Some of these results are doubtful; see the notes after them.", "values": {"gap_slope_with_pressure_meV_per_GPa": -4.4, "gap_slope_with_log_volume_eV": 0.07, "least_direct_gap_slope_with_log_volume_eV": 0.05, "hydrostatic_bulk_modulus_GPa": 16.7}, "structure": {"cell": {"a": 12.31, "b": 5.778, "c": 10.454, "beta": 105.18}, "sites": [["Na", "4e", 0.0964, 0.0478, 0.2242], ["H", "4e", 0.1275, -0.012, 0.8138], ["H", "4e", 0.1165, 0.1429, 0.9315], ["C", "4e", 0.3221, 0.583, 0.0573], ["S", "4e", 0.1732, 0.5446, 0.0639], ["Cl", "4e", 0.342, 0.0776, 0.4198], ["Cl", "4e", 0.3461, 0.62, 0.5354], ["Cl", "4e", 0.4119, 0.0203, 0.7062], ["O", "4e", 0.0825, 0.1096, 0.8384], ["O", "4e", 0.107, 0.6187, 0.9345], ["O", "4e", 0.1638, 0.6912, 0.1735], ["O", "4e", 0.166, 0.2025, 0.5894]], "relaxed_in": "r²SCAN+rVV10", "starting_structure": "a measured one from the Crystallography Open Database"}, "ground_state": {"method": "r²SCAN+rVV10", "program": "dft", "energy_above_hull_meV_per_atom": 138, "band_gap_eV": 5.01, "magnetic_order": "none"}, "notes_on_the_results": {"notes": ["With 2% less and more volume (steps of 0.02 in ln V), and the shape and atoms relaxed, the pressure changes by +0.36 and −0.31 GPa, which is a bulk modulus of 16.7 GPa. Each 1% of volume changes a by 0.47%, b by 0.16% and c by 0.32%, and the angles too.", "The r²SCAN+rVV10 gap changes by −2 meV when squeezed and by +1 meV when stretched, so dE/d ln V is 0.07 eV and dE/dP is −4.4 meV per GPa.", "The least direct gap changes by −1 meV when squeezed and by +1 meV when stretched, so its dE/d ln V is 0.05 eV and its dE/dP is −3.2 meV per GPa.", "A slope of under 1 eV in the volume is within the method's error, so even its sign is unsure.", "The remaining notes are on the crystal's structure and ground state.", "Its volume ends 7% smaller than in the measured structure from which it began. The calculation leaves out thermal and zero-point expansion."]}, "run_times": {"this_property": ["r²SCAN+rVV10 relaxation in a fixed cell, 9 runs (48 atoms, 60 k-points): from 35 s (2 steps) to 2.8 min (7 steps) on 16 vCPUs (Intel Xeon), summing to 13 min.", "r²SCAN+rVV10 single point with band energies, 3 runs (48 atoms, 18 k-points): from 34 s (bands at 40 k-points) to 35 s (bands at 29 k-points) on 16 vCPUs (Intel Xeon), summing to 1.7 min.", "Together these used 4.0 vCPU-hours."]}}